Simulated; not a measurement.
{"formula": "Rb2Au3", "space_group": "Immm", "property": "electric field gradients and quadrupole couplings", "method": {"name": "r²SCAN", "program": "dft", "known_error": "These runs use's own PAW data, which differ from the ground state's."}, "notes": ["The gradients are for atoms at rest. Vzz is the tensor's principal value of largest size. A coupling is the size of eQVzz/h, for the isotope's tabulated quadrupole moment Q (Stone, IAEA, INDC(NDS)-0833, 2021). A site's number counts its element's sites in the structure's order.", "Spin–orbit coupling is left out, which can move the gradients at and beside Au. In our tests it moved some heavy elements' by next to nothing, and Bi's in Bi₂Se₃ by over half."], "caution": "Some of these results are doubtful; see the notes after them.", "structure": {"cell": {"a": 4.98, "b": 5.512, "c": 10.625}, "sites": [["Rb", "4i", 0, 0, 0.3036], ["Au", "2b", 0, 0.5, 0.5], ["Au", "4g", 0, 0.2527, 0]], "relaxed_in": "r²SCAN", "starting_structure": "a measured one from the Crystallography Open Database"}, "values": {"sites": {"Rb": {"Vzz_1e21_V_per_m2": -4.99, "asymmetry": 0.32, "isotope": "87Rb", "quadrupole_coupling_size_MHz": 16.1, "highest_NQR_line_MHz": 8.19}, "Au1": {"Vzz_1e21_V_per_m2": -30.2, "asymmetry": 0.79, "Vzz_axis": "along a", "isotope": "197Au", "quadrupole_coupling_size_MHz": 399, "highest_NQR_line_MHz": 219}, "Au2": {"Vzz_1e21_V_per_m2": 36.8, "asymmetry": 0.7, "Vzz_axis": "along c", "isotope": "197Au", "quadrupole_coupling_size_MHz": 487, "highest_NQR_line_MHz": 263}}}, "ground_state": {"method": "r²SCAN", "program": "dft", "energy_above_hull_meV_per_atom": 0, "magnetic_order": "none"}, "notes_on_the_results": {"notes": ["By Löwdin's projections in the DFT code, Au1's d orbitals hold 9.87 electrons, and dxy + dx²−y² − (dxz + dyz)/2 − dz² is +0.05, with z along the axis of Vzz; Au2's d orbitals hold 9.83 electrons, and dxy + dx²−y² − (dxz + dyz)/2 − dz² is −0.05, with z along the axis of Vzz. These counts move charge from anions to cations, so they compare only between sites with like neighbours, and to about 0.03 electron. A positive imbalance makes Vzz more positive, but uneven p orbitals, which aren't counted, often outweigh it.", "The gradient at Au1 and Au2 is less sure than the known error says. Those of linear gold(I) were 11 to 38% too small, and those of square-planar gold(III) up to 1.9 mm/s off, most of all where the measured one is near zero.", "At Rb, a coarser mesh of k-points may change the gradient by up to a quarter, or by 0.04 × 10²¹ V/m² where it is small."]}, "run_times": {"this_property": ["r²SCAN single point with electric field gradients (5 atoms, 2,880 k-points): 67 s on 4 vCPUs (Intel Xeon).", "r²SCAN single point with electric field gradients on a coarser k-mesh as a check (5 atoms, 1,296 k-points): 42 s on 4 vCPUs (Intel Xeon).", "r²SCAN single point (5 atoms, 600 k-points): 17 s on 4 vCPUs (AMD EPYC).", "Together these used 8.4 vCPU-minutes."]}}